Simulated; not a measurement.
{"series": "Loss of X from Ti(OMe)3X as a radical, in the gas", "what_changes": "the ligand X", "about": "These values are gathered from the members' own records, and the series may have further members that aren't given here. A pair of members is compared in the methods that have both. The methods disagree on it if two put it in opposite orders, each by more than any stated margin, and it's otherwise too close to tell if one is within that margin. Signs are counted likewise. A percentage is null where the mean size is within the margin. Agreement between methods doesn't show that they're right.", "quantities": [{"quantity": "the reaction's enthalpy at 298 K, in kJ/mol", "methods_and_checks": ["Single points, in Gaussian bases, on PBE0-D3(BJ) structures, with shared vibrational and spin–orbit terms. CCSD(T) is in a triple-zeta basis, with MP2's correction to quadruple zeta. A member may never have been made. The check that follows covers only the members that are marked as within it. On 30 measured transition metals' bond enthalpies (nearly all to F, Cl or methyl, and none of them to Zr or Hf), ωB97M-V is off by a mean of 18 kJ/mol (4.8%), and passes the marks that were set beforehand."], "members": [{"member": "TiCp(OMe)3 (X = Cp)", "note": "ωB97M-V's reaction energy is 27 kJ/mol below CCSD(T)'s 324 (both electronic), so the main value is unsure.", "ωB97M-V": 282.5, "PBE0-D3(BJ)": 288.3, "r²SCAN-D4": 305.4, "ωB97M(2)": 310.7, "CCSD(T)": 309.9}, {"member": "Ti(C5Me5)(OMe)3 (X = C5Me5, pentamethylcyclopentadienyl)", "note": "ωB97M-V's reaction energy is 34 kJ/mol below CCSD(T)'s 326 (both electronic), so the main value is unsure.", "ωB97M-V": 279.2, "PBE0-D3(BJ)": 276.6, "r²SCAN-D4": 290.2, "ωB97M(2)": 310.4, "CCSD(T)": 313.6}, {"member": "TiH(OMe)3 (X = H)", "ωB97M-V": 244.3, "PBE0-D3(BJ)": 239.1, "r²SCAN-D4": 261.3, "ωB97M(2)": 251.8, "CCSD(T)": 256.5}, {"member": "TiMe(OMe)3 (X = Me)", "note": "It's within the check.", "ωB97M-V": 231.8, "PBE0-D3(BJ)": 232.9, "r²SCAN-D4": 240.7, "ωB97M(2)": 241.9, "CCSD(T)": 242.9}, {"member": "TiEt(OMe)3 (X = Et)", "note": "It's within the check.", "ωB97M-V": 211.8, "PBE0-D3(BJ)": 212.2, "r²SCAN-D4": 220.1, "ωB97M(2)": 224.5, "CCSD(T)": 229.2}, {"member": "Ti(nPr)(OMe)3 (X = nPr, propyl)", "note": "It's within the check.", "ωB97M-V": 214.5, "PBE0-D3(BJ)": 214.8, "r²SCAN-D4": 223.1, "ωB97M(2)": 227.9, "CCSD(T)": 233.0}, {"member": "Ti(iPr)(OMe)3 (X = iPr, isopropyl)", "note": "It's within the check.", "ωB97M-V": 198.9, "PBE0-D3(BJ)": 197.8, "r²SCAN-D4": 206.4, "ωB97M(2)": 213.9, "CCSD(T)": 221.5}, {"member": "Ti(iBu)(OMe)3 (X = iBu, isobutyl)", "note": "It's within the check.", "ωB97M-V": 218.0, "PBE0-D3(BJ)": 217.4, "r²SCAN-D4": 225.5, "ωB97M(2)": 230.8, "CCSD(T)": 236.9}, {"member": "Ti(tBu)(OMe)3 (X = tBu, tert-butyl)", "note": "It's within the check. ωB97M-V's reaction energy is 26 kJ/mol below CCSD(T)'s 229 (both electronic), so the main value is unsure.", "ωB97M-V": 193.6, "PBE0-D3(BJ)": 189.7, "r²SCAN-D4": 199.3, "ωB97M(2)": 210.3, "CCSD(T)": 220.0}, {"member": "Ti(CF3)(OMe)3 (X = CF3, trifluoromethyl)", "note": "It's within the check.", "ωB97M-V": 251.1, "PBE0-D3(BJ)": 239.8, "r²SCAN-D4": 257.9, "ωB97M(2)": 260.8, "CCSD(T)": 262.1}, {"member": "Ti(vinyl)(OMe)3 (X = vinyl, vinyl)", "ωB97M-V": 262.3, "PBE0-D3(BJ)": 263.2, "r²SCAN-D4": 272.0, "ωB97M(2)": 276.1, "CCSD(T)": 278.1}, {"member": "TiPh(OMe)3 (X = Ph)", "ωB97M-V": 271.5, "PBE0-D3(BJ)": 271.2, "r²SCAN-D4": 278.0, "ωB97M(2)": 287.5, "CCSD(T)": 290.5}, {"member": "Ti(SiH3)(OMe)3 (X = SiH3, silyl)", "ωB97M-V": 193.9, "PBE0-D3(BJ)": 196.6, "r²SCAN-D4": 205.1, "ωB97M(2)": 207.5, "CCSD(T)": 208.8}, {"member": "Ti(SiMe3)(OMe)3 (X = SiMe3, trimethylsilyl)", "ωB97M-V": 192.2, "PBE0-D3(BJ)": 189.2, "r²SCAN-D4": 195.7, "ωB97M(2)": 202.7, "CCSD(T)": 207.7}, {"member": "TiF(OMe)3 (X = F)", "note": "It's within the check.", "ωB97M-V": 553.2, "PBE0-D3(BJ)": 553.3, "r²SCAN-D4": 588.6, "ωB97M(2)": 563.9, "CCSD(T)": 564.6}, {"member": "TiCl(OMe)3 (X = Cl)", "note": "It's within the check.", "ωB97M-V": 406.3, "PBE0-D3(BJ)": 415.8, "r²SCAN-D4": 444.8, "ωB97M(2)": 421.1, "CCSD(T)": 416.9}, {"member": "TiBr(OMe)3 (X = Br)", "note": "It's within the check. ωB97M-V's reaction energy is 26 kJ/mol below CCSD(T)'s 375 (both electronic), so the main value is unsure.", "ωB97M-V": 331.0, "PBE0-D3(BJ)": 350.7, "r²SCAN-D4": 380.1, "ωB97M(2)": 359.5, "CCSD(T)": 356.9}, {"member": "TiI(OMe)3 (X = I)", "note": "It's within the check. ωB97M-V's reaction energy is 30 kJ/mol below CCSD(T)'s 316 (both electronic), so the main value is unsure.", "ωB97M-V": 250.9, "PBE0-D3(BJ)": 274.6, "r²SCAN-D4": 298.9, "ωB97M(2)": 284.8, "CCSD(T)": 281.2}, {"member": "Ti(NCO)(OMe)3 (X = NCO, isocyanato)", "ωB97M-V": 409.2, "PBE0-D3(BJ)": 421.1, "r²SCAN-D4": 438.7, "ωB97M(2)": 431.0, "CCSD(T)": 430.4}, {"member": "Ti(NH2)(OMe)3 (X = NH2, amido)", "ωB97M-V": 325.4, "PBE0-D3(BJ)": 327.1, "r²SCAN-D4": 343.1, "ωB97M(2)": 338.6, "CCSD(T)": 338.9}, {"member": "Ti(NHMe)(OMe)3 (X = NHMe, methylamido)", "ωB97M-V": 296.4, "PBE0-D3(BJ)": 299.1, "r²SCAN-D4": 313.9, "ωB97M(2)": 313.8, "CCSD(T)": 317.8}, {"member": "Ti(NHtBu)(OMe)3 (X = NHtBu, tert-butylamido)", "ωB97M-V": 307.4, "PBE0-D3(BJ)": 309.2, "r²SCAN-D4": 323.8, "ωB97M(2)": 325.5, "CCSD(T)": 331.2}, {"member": "Ti(NMe2)(OMe)3 (X = NMe2, dimethylamido)", "note": "ωB97M-V's reaction energy is 27 kJ/mol below CCSD(T)'s 314 (both electronic), so the main value is unsure.", "ωB97M-V": 276.3, "PBE0-D3(BJ)": 280.1, "r²SCAN-D4": 294.3, "ωB97M(2)": 297.3, "CCSD(T)": 303.4}, {"member": "Ti(NEtMe)(OMe)3 (X = NEtMe, ethylmethylamido)", "note": "ωB97M-V's reaction energy is 29 kJ/mol below CCSD(T)'s 315 (both electronic), so the main value is unsure.", "ωB97M-V": 275.0, "PBE0-D3(BJ)": 278.4, "r²SCAN-D4": 292.5, "ωB97M(2)": 296.2, "CCSD(T)": 303.6}, {"member": "Ti(NEt2)(OMe)3 (X = NEt2, diethylamido)", "note": "ωB97M-V's reaction energy is 30 kJ/mol below CCSD(T)'s 315 (both electronic), so the main value is unsure.", "ωB97M-V": 273.5, "PBE0-D3(BJ)": 276.9, "r²SCAN-D4": 290.3, "ωB97M(2)": 295.3, "CCSD(T)": 303.9}, {"member": "Ti(NiPr2)(OMe)3 (X = NiPr2, diisopropylamido)", "note": "ωB97M-V's reaction energy is 29 kJ/mol below CCSD(T)'s 315 (both electronic), so the main value is unsure.", "ωB97M-V": 277.5, "PBE0-D3(BJ)": 279.7, "r²SCAN-D4": 292.0, "ωB97M(2)": 297.8, "CCSD(T)": 306.6}, {"member": "Ti(hmds)(OMe)3 (X = hmds, bis(trimethylsilyl)amido)", "note": "ωB97M-V's reaction energy is 30 kJ/mol below CCSD(T)'s 401 (both electronic), so the main value is unsure.", "ωB97M-V": 362.4, "PBE0-D3(BJ)": 363.9, "r²SCAN-D4": 374.5, "ωB97M(2)": 382.9, "CCSD(T)": 392.1}, {"member": "Ti(OH)(OMe)3 (X = OH, hydroxo)", "ωB97M-V": 424.2, "PBE0-D3(BJ)": 424.8, "r²SCAN-D4": 450.5, "ωB97M(2)": 438.4, "CCSD(T)": 439.6}, {"member": "Ti(OMe)4 (X = OMe, methoxo)", "note": "ωB97M-V's reaction energy is 26 kJ/mol below CCSD(T)'s 411 (both electronic), so the main value is unsure.", "ωB97M-V": 370.1, "PBE0-D3(BJ)": 369.9, "r²SCAN-D4": 392.0, "ωB97M(2)": 390.0, "CCSD(T)": 396.4}, {"member": "Ti(OMe)3(OEt) (X = OEt, ethoxo)", "note": "ωB97M-V's reaction energy is 29 kJ/mol below CCSD(T)'s 416 (both electronic), so the main value is unsure.", "ωB97M-V": 372.3, "PBE0-D3(BJ)": 372.1, "r²SCAN-D4": 393.8, "ωB97M(2)": 393.3, "CCSD(T)": 401.7}, {"member": "Ti(OMe)3(OiPr) (X = OiPr, isopropoxo)", "note": "ωB97M-V's reaction energy is 28 kJ/mol below CCSD(T)'s 420 (both electronic), so the main value is unsure.", "ωB97M-V": 382.2, "PBE0-D3(BJ)": 382.0, "r²SCAN-D4": 403.0, "ωB97M(2)": 402.3, "CCSD(T)": 410.1}, {"member": "Ti(OMe)3(OtBu) (X = OtBu, tert-butoxo)", "note": "ωB97M-V's reaction energy is 29 kJ/mol below CCSD(T)'s 424 (both electronic), so the main value is unsure.", "ωB97M-V": 385.4, "PBE0-D3(BJ)": 384.8, "r²SCAN-D4": 405.7, "ωB97M(2)": 405.9, "CCSD(T)": 414.1}, {"member": "Ti(OMe)3(OSiMe3) (X = OSiMe3, trimethylsiloxo)", "note": "ωB97M-V's reaction energy is 29 kJ/mol below CCSD(T)'s 491 (both electronic), so the main value is unsure.", "ωB97M-V": 453.4, "PBE0-D3(BJ)": 453.0, "r²SCAN-D4": 472.1, "ωB97M(2)": 473.4, "CCSD(T)": 482.2}, {"member": "Ti(OMe)3(SMe) (X = SMe, methanethiolato)", "ωB97M-V": 264.3, "PBE0-D3(BJ)": 274.9, "r²SCAN-D4": 297.0, "ωB97M(2)": 284.5, "CCSD(T)": 284.1}], "agreement": {"margin": 4.0, "all methods": {"on_each_member's_sign": {"agree": 34, "disagree": 0}, "on_each_pair's_order": {"agree": 515, "disagree": 16, "too_close_to_tell": 30}}, "PBE0-D3(BJ) against ωB97M-V": {"on_each_member's_sign": {"agree": 34, "disagree": 0}, "on_each_pair's_order": {"agree": 525, "disagree": 1, "too_close_to_tell": 35}, "mean_difference": 2.3, "mean_absolute_difference_as_percent_of_the_mean_size": 1.3, "mean_absolute_difference_in_changes_between_members_as_percent_of_their_mean_size": 6.7}, "r²SCAN-D4 against ωB97M-V": {"on_each_member's_sign": {"agree": 34, "disagree": 0}, "on_each_pair's_order": {"agree": 521, "disagree": 13, "too_close_to_tell": 27}, "mean_difference": 18.5, "mean_absolute_difference_as_percent_of_the_mean_size": 6.1, "mean_absolute_difference_in_changes_between_members_as_percent_of_their_mean_size": 13.1}, "ωB97M(2) against ωB97M-V": {"on_each_member's_sign": {"agree": 34, "disagree": 0}, "on_each_pair's_order": {"agree": 533, "disagree": 1, "too_close_to_tell": 27}, "mean_difference": 18.0, "mean_absolute_difference_as_percent_of_the_mean_size": 6.0, "mean_absolute_difference_in_changes_between_members_as_percent_of_their_mean_size": 7.2}, "CCSD(T) against ωB97M-V": {"on_each_member's_sign": {"agree": 34, "disagree": 0}, "on_each_pair's_order": {"agree": 535, "disagree": 0, "too_close_to_tell": 26}, "mean_difference": 21.9, "mean_absolute_difference_as_percent_of_the_mean_size": 7.3, "mean_absolute_difference_in_changes_between_members_as_percent_of_their_mean_size": 8.5}}}, {"quantity": "the length of the bond that breaks, in Å", "methods_and_checks": ["Relaxed in PBE0-D3(BJ), in the DFT code. On 33 measured gas-phase bond lengths, PBE0-D3(BJ) is off by a mean of 0.009 Å (0.5%), and passes the marks that were set beforehand."], "members": [{"member": "TiH(OMe)3 (X = H)", "PBE0-D3(BJ)": 1.7}, {"member": "TiMe(OMe)3 (X = Me)", "PBE0-D3(BJ)": 2.08}, {"member": "TiEt(OMe)3 (X = Et)", "PBE0-D3(BJ)": 2.08}, {"member": "Ti(nPr)(OMe)3 (X = nPr, propyl)", "PBE0-D3(BJ)": 2.081}, {"member": "Ti(iPr)(OMe)3 (X = iPr, isopropyl)", "PBE0-D3(BJ)": 2.085}, {"member": "Ti(iBu)(OMe)3 (X = iBu, isobutyl)", "PBE0-D3(BJ)": 2.091}, {"member": "Ti(tBu)(OMe)3 (X = tBu, tert-butyl)", "PBE0-D3(BJ)": 2.094}, {"member": "Ti(CF3)(OMe)3 (X = CF3, trifluoromethyl)", "PBE0-D3(BJ)": 2.158}, {"member": "Ti(vinyl)(OMe)3 (X = vinyl, vinyl)", "PBE0-D3(BJ)": 2.075}, {"member": "TiPh(OMe)3 (X = Ph)", "PBE0-D3(BJ)": 2.084}, {"member": "Ti(SiH3)(OMe)3 (X = SiH3, silyl)", "PBE0-D3(BJ)": 2.58}, {"member": "Ti(SiMe3)(OMe)3 (X = SiMe3, trimethylsilyl)", "PBE0-D3(BJ)": 2.571}, {"member": "TiF(OMe)3 (X = F)", "PBE0-D3(BJ)": 1.785}, {"member": "TiCl(OMe)3 (X = Cl)", "PBE0-D3(BJ)": 2.241}, {"member": "TiBr(OMe)3 (X = Br)", "PBE0-D3(BJ)": 2.396}, {"member": "TiI(OMe)3 (X = I)", "PBE0-D3(BJ)": 2.623}, {"member": "Ti(NCO)(OMe)3 (X = NCO, isocyanato)", "PBE0-D3(BJ)": 1.926}, {"member": "Ti(NH2)(OMe)3 (X = NH2, amido)", "PBE0-D3(BJ)": 1.893}, {"member": "Ti(NHMe)(OMe)3 (X = NHMe, methylamido)", "PBE0-D3(BJ)": 1.885}, {"member": "Ti(NHtBu)(OMe)3 (X = NHtBu, tert-butylamido)", "PBE0-D3(BJ)": 1.889}, {"member": "Ti(NMe2)(OMe)3 (X = NMe2, dimethylamido)", "PBE0-D3(BJ)": 1.885}, {"member": "Ti(NEtMe)(OMe)3 (X = NEtMe, ethylmethylamido)", "PBE0-D3(BJ)": 1.882}, {"member": "Ti(NEt2)(OMe)3 (X = NEt2, diethylamido)", "PBE0-D3(BJ)": 1.881}, {"member": "Ti(NiPr2)(OMe)3 (X = NiPr2, diisopropylamido)", "PBE0-D3(BJ)": 1.883}, {"member": "Ti(hmds)(OMe)3 (X = hmds, bis(trimethylsilyl)amido)", "PBE0-D3(BJ)": 1.912}, {"member": "Ti(OH)(OMe)3 (X = OH, hydroxo)", "PBE0-D3(BJ)": 1.821}, {"member": "Ti(OMe)4 (X = OMe, methoxo)", "PBE0-D3(BJ)": 1.792}, {"member": "Ti(OMe)3(OEt) (X = OEt, ethoxo)", "PBE0-D3(BJ)": 1.785}, {"member": "Ti(OMe)3(OiPr) (X = OiPr, isopropoxo)", "PBE0-D3(BJ)": 1.792}, {"member": "Ti(OMe)3(OtBu) (X = OtBu, tert-butoxo)", "PBE0-D3(BJ)": 1.79}, {"member": "Ti(OMe)3(OSiMe3) (X = OSiMe3, trimethylsiloxo)", "PBE0-D3(BJ)": 1.807}, {"member": "Ti(OMe)3(SMe) (X = SMe, methanethiolato)", "PBE0-D3(BJ)": 2.31}]}]}